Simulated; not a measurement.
{"formula": "Na4UO5", "space_group": "I4/m", "property": "lattice thermal conductivity", "of": {"temperature_K": 600}, "method": {"name": "the phonons' Boltzmann equation with three-phonon, four-phonon and isotope scattering, and wave-like tunnelling between branches, on forces from r²SCAN", "program": "The DFT code, phono3py 4.13 and FourPhonon 1.3, with our own scripts for the force constants", "known_error": "In our test of r²SCAN near 300 K on 7 crystals with such strongly damped phonons, it was typically a factor of 1.4 from the measured value, and mostly too low."}, "notes": ["The crystal is taken as perfectly ordered, and any mixing of its elements on one kind of site, as in a solid solution, would usually lower the conductivity, and greatly if their masses differ widely.", "The conductivity is a mean over directions, for the perfect lattice as it is at 0 K, whether or not that survives to this temperature.", "The force constants were fitted to the forces in 128 randomly displaced supercells, with Born charges found by perturbation theory with r²SCAN.", "The strongest bonds set the cubic forces' share, which says little of a loosely held atom.", "The carriers' medians are weighted by the heat that each mode carries, and that of the free path needn't be the product of the other two. These medians follow whichever modes still carry the heat, so more scattering can raise them.", "Branches are counted from the lowest at each wavevector.", "The phonons' mesh has 882 wavevectors, and a listed mode's share of the heat is that of all its equivalent wavevectors together. The modes nearest Γ also stand for the longer waves that the mesh misses, so their shares, and those of the lowest frequencies, depend on the mesh. The four-phonon rates are sampled at random, so the lifetime and share of a mode that is scattered mostly that way can be far off.", "Tunnelling between branches is in the conductivity, and is left out of the shares of the heat and of the medians.", "An element's sites are numbered in the order in which the structure lists them.", "Wavevectors q are in the reciprocal axes of the conventional cell.", "The vibrations are calculated without spin–orbit coupling, which can shift them with such heavy atoms.", "The remaining notes are on the crystal's structure and ground state.", "Where empty 5f levels set the gap, that in r²SCAN can be far narrower than a hybrid functional's, and we haven't tested it against measurement.", "With spin–orbit coupling a gap in r²SCAN is usually too narrow, so it needn't be nearer the real one than the gap without."], "caution": "Some of these results are doubtful; see the notes after them.", "structure": {"cell": {"a": 7.487, "c": 4.633}, "sites": [["Na", "8h", 0.1953, 0.4045, 0], ["U", "2a", 0, 0, 0], ["O", "2b", 0, 0, 0.5], ["O", "8h", 0.0795, 0.7418, 0]], "relaxed_in": "r²SCAN", "starting_structure": "a calculated one from the Materials Project"}, "values": {"conductivity_W_per_m_K": 2.4, "conductivity_by_axis_W_per_m_K": {"a": 2.1, "b": 2.1, "c": 3.0}, "isotopically_pure_conductivity_W_per_m_K": 2.4, "conductivity_in_100_nm_grains_W_per_m_K": 2.0, "conductivity_by_axis_within_one_100_nm_grain_W_per_m_K": {"a": 1.7, "b": 1.7, "c": 2.7}, "frequency_below_which_heat_is_carried_in_100_nm_grains_cm-1": {"50%": 72, "90%": 494}, "percent_of_heat_by_the_lowest_three_branches_in_100_nm_grains": 62, "lattice_thermal_diffusivity_mm2_per_s": 0.8, "isochoric_heat_capacity_MJ_per_m3_K": 3.04, "heat_carriers": {"median_free_path_nm": 9.1, "median_speed_km_per_s": 2.8, "median_lifetime_ps": 3.6, "percent_of_heat_capacity_that_carries_half_the_heat": 0.88}, "frequency_below_which_heat_is_carried_cm-1": {"50%": 59, "90%": 472}, "percent_of_heat_by_frequency_cm-1": {"0 to 100": 69, "100 to 200": 6, "200 to 300": 8, "300 to 400": 3, "400 to 500": 6, "500 to 600": 4, "over 600": 4}, "percent_of_heat_by_branch": {"1": 19, "2": 36, "3": 15, "4": 0, "5": 0, "6": 0, "7 to 30": 29}, "modes_that_carry_the_most_heat": [{"branch": 2, "at": "q = (1/7, 1/7, 0)", "equivalent_wavevectors": 4, "frequency_cm-1": 26, "speed_km_per_s": 2.8, "lifetime_ps": 72, "percent_of_heat": 6.1}, {"branch": 1, "at": "q = (1/7, 0, 0)", "equivalent_wavevectors": 4, "frequency_cm-1": 19, "speed_km_per_s": 2.9, "lifetime_ps": 40, "percent_of_heat": 4.0}, {"branch": 2, "at": "q = (1/7, 0, 1/9)", "equivalent_wavevectors": 8, "frequency_cm-1": 30, "speed_km_per_s": 2.9, "lifetime_ps": 18, "percent_of_heat": 3.8}, {"branch": 3, "at": "q = (1/7, 0, 1/9)", "equivalent_wavevectors": 8, "frequency_cm-1": 53, "speed_km_per_s": 5.2, "lifetime_ps": 5.1, "percent_of_heat": 3.3}, {"branch": 2, "at": "q = (0, 0, 1/9)", "equivalent_wavevectors": 2, "frequency_cm-1": 24, "speed_km_per_s": 3.0, "lifetime_ps": 32, "percent_of_heat": 3.2}, {"branch": 1, "at": "q = (0, 0, 1/9)", "equivalent_wavevectors": 2, "frequency_cm-1": 24, "speed_km_per_s": 3.0, "lifetime_ps": 32, "percent_of_heat": 3.2}, {"branch": 3, "at": "q = (1/7, 1/7, 1/9)", "equivalent_wavevectors": 8, "frequency_cm-1": 59, "speed_km_per_s": 4.8, "lifetime_ps": 4.3, "percent_of_heat": 2.0}, {"branch": 2, "at": "q = (1/7, 2/7, 0)", "equivalent_wavevectors": 4, "frequency_cm-1": 41, "speed_km_per_s": 2.7, "lifetime_ps": 30, "percent_of_heat": 1.9}], "heat_capacity_weighted_anharmonic_linewidth_percent_of_frequency": 7.9, "that_linewidth_without_four_phonon_scattering_percent": 4.6, "cubic_forces_at_classical_thermal_displacements_percent_of_harmonic": 24, "four_phonon_percent_of_heat_carrying_phonons_scattering": 24, "tunnelling_percent_of_conductivity": 18}, "ground_state": {"method": "r²SCAN", "program": "dft", "energy_above_hull_meV_per_atom": 0, "magnetic_order": "none"}, "notes_on_the_results": {"notes": ["The conductivity would be 43% higher without four-phonon scattering, and 2% higher in the relaxation-time approximation.", "Our own correction for the longest sound waves, which phono3py's mesh samples poorly, gives 11% of the conductivity.", "The grains' walls are taken to scatter every phonon. The conductivity in grains includes 0.44 W/(m K) of tunnelling, which was calculated again with the walls' scattering added to the modes' widths. The values by axis within one grain include tunnelling.", "Tunnelling isn't calculated again for the mean values without four-phonon scattering and with one isotope of each element, but is held at 0.44 W/(m K).", "By the fitted force constants, the lowest optical mode at Γ is 119 cm⁻¹, moving the atoms mostly perpendicular to c, with 86% of its kinetic energy on Na and 12% on U; and the lowest mode of the waves that double the cell, at q = (1/2, 1/2, 0), is 51 cm⁻¹, moving the atoms mostly perpendicular to c, with 69% of its kinetic energy on U, 19% on O (15% on O2) and 13% on Na. A mode can be low because its atoms are heavy, so these shares needn't show which atom is held most loosely.", "At 600 K its phonons are strongly damped. Heat then also shifts their frequencies, which is left out, and can change the value by a third or more.", "A separate calculation of its harmonic spectrum, by frozen waves, found no imaginary mode at its own wavevectors.", "The remaining notes are on the crystal's structure and ground state.", "An estimate puts this formula's other structure higher. It rests on a stored DFT result in the DFT code's r²SCAN."]}, "run_times": {"this_property": ["Drawing of randomly displaced supercells: 1 s on 4 vCPUs (Intel Xeon).", "r²SCAN single point, 116 runs: from 10 s (30 atoms, 9 k-points) to 61 s (50 atoms, 2×2×2 k-mesh) on 4 vCPUs (AMD EPYC), summing to 61 min.", "r²SCAN single point, 16 runs (50 atoms): from 14 s to 23 s (both of those: 9 k-points) on 16 vCPUs (AMD EPYC), summing to 5.0 min.", "r²SCAN DFPT permittivity and Born charges with their ground state (10 atoms, 108 k-points, 288-point k-mesh for the field's response in a reduced basis, 720-point k-mesh for the sum of the electric susceptibility): 88 s on 16 vCPUs (AMD EPYC).", "phono3py and FourPhonon, phonon Boltzmann transport with three-phonon scattering and randomly sampled four-phonon processes, after a fit of force constants to given forces (10 atoms, 882 three-phonon q-points): 2.5 min on 16 vCPUs (AMD EPYC).", "Together these used 6.5 vCPU-hours."]}}